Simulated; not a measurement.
{"property": "core-level binding energies and their shifts (XPS)", "surface": "Si₀.₅Ge₀.₅(100), with OH on each dimer's Si and H on its Ge, on alternate sides of the row", "species": "BF3 (boron trifluoride), adsorbed whole. Its B is bonded to 1 O of the surface.", "structure_from": "r²SCAN+rVV10 in our DFT code relaxed it, after a search with a learned potential. It's the lowest structure found in which the adsorbate stays whole, and its reactions, which may lead lower, weren't searched for. In that functional it lies at -0.88 eV from the clean slab and the free adsorbate.", "series": ["Core levels after adsorption of the compounds MF3 on Si₀.₅Ge₀.₅(100), with OH on each dimer's Si and H on its Ge, on alternate sides of the row, changing the central atom M", "Core levels after adsorption of BF3 on Si₀.₅Ge₀.₅(100), changing how the surface is ended"], "slab": "The slab was cut from the bulk crystal, with 7 atomic layers and an H-capped back. The lowest 2 layers and their H are held. The best arrangements from annealing with the learned potential PET-MAD-S were at most 0.01 eV lower in DFT. Here its cell has 28 Si, 28 Ge, 24 H, 4 O, B and 3 F in all, on 1.22 nm², which makes 0.82 of the added species per nm². The alloy is one random arrangement, with each layer half Ge and every dimer Si–Ge, whereas Ge gathers at a real face.", "definition": "A binding energy is the energy that takes one electron out of that atom's core shell, with the other electrons relaxed and the nuclei held, as in the main line of an X-ray photoelectron spectrum (XPS). It counts from the clean face's vacuum level, with the substrate's own lines held where they are on the clean face, as spectra are aligned in practice. A measured spectrum counts from the sample's Fermi level, and so lies several eV lower, so it's the distances between the lines here, the substrate's included, that compare with one. A shift is this line less the other, so that a positive one is a higher binding energy. Its initial-state part is the change in the depth of the shell's Kohn–Sham level without a hole, and its final-state part is the rest, which is negative where the hole is better screened. Satellites, multiplets and vibrations are left out.", "method": "Plane-wave PAW DFT in VASP 6.6.1, in r²SCAN, HSE06 and PBEsol, all on that one structure, with a cutoff of 450 eV, real-space projectors, Gaussian smearing of 0.05 eV, a shifted 2×2 mesh, and the Coulomb kernel cut off across the vacuum. The PAW files are Si_GW, Ge_d, H, O, B and F. Each energy is the difference of two self-consistent total energies, with and without the hole (ΔSCF). The hole is spherical and has no spin, and the rest of the core is frozen. The runs have no spin. The electron leaves the slab. Our own classical correction turns the thin slab, with a hole in every cell, into a thick solid with one hole. It treats the hole as a charge in a layered dielectric (after Komsa and Pasquarello, Phys. Rev. Lett. 110, 095505, 2013), whose permittivity is the slab's own answer to a field in r²SCAN. With a hole the bands' fillings are held, with few or no empty bands, so VASP's warnings of too few bands and of their order are expected. The energy is minimised until a step gains under 3 meV, or for at most 16 steps (twice, if those still gain over 30), in PBEsol from the ground state's orbitals, and then in each other functional from the last one's. That aims at the state which grows out of the ground state, though where the hole pulls an empty level down, electrons can drift into it. Ge's 3d shell is in the valence, so a hole in its 3p shell stands in for one in 3d. HSE06 took one point of that mesh, plus r²SCAN's change from there to the whole mesh. Charges are Bader's, from critic2, and count the hole's own. They're only a rough guide to a shift, since a hole makes its atom's basin swell, and the border between two atoms of one element moves easily. So a species' gain of Bader electrons overstates what the hole draws from the slab, most of all where its atom is bonded to the surface. A bond here is a distance within about 0.4 Å of the sum of two covalent radii.", "scale": "The calculation gives only differences, so each functional is made to match one measured line of each element, which no shift depends on: B 1s at 199.98 eV in BCl3 gas (as given by Beach, 1985); F 1s at 694.31 eV in HF gas (as given by Beach, 1985); O 1s at 539.9 eV in H2O gas (as given by Ozaki et al., 2016); Ge 3d5/2 at 36.85 eV in GeH4 gas (our estimate from the unresolved doublet's 36.9 eV in Perry and Jolly, 1973, on a later calibration); Si 2p3/2 at 107.1 eV in SiH4 gas (our estimate from the 107.3 eV that Ozaki et al., 2016 give for Si 2p, which we take for the doublet's centre).", "known_errors": "Our lab check was on bare and ended faces of Si, Ge, diamond and SiC, small organic molecules on Si and Ge, and bare III–V faces. r²SCAN missed 31 measured shifts between two lines of one element in one sample by 0.12 eV on average, or 25% of their mean size (HSE06 by 0.12 eV and PBEsol by 0.14 eV), and by 0.6 at most, and had the right sign in 24 of the 25 of 0.2 eV or more. It missed 6 distances between lines of unlike elements by 0.17 eV on average, or 0.06% (HSE06 by 0.16 eV and PBEsol by 0.24 eV), and by 0.3 at most. In a change of those from one species or surface to another it missed by 0.23 eV, or 25% of the changes' mean size. That met our own marks. It had no case like this one, with such a species on this sort of substrate, so these values' errors may be larger. On the molecules by which we chose the PAW files, r²SCAN's shifts differed on average from those of all-electron PySCF, whose whole core relaxes, by 0.10 eV for B (3%; 5 molecules; 0.12 eV in the final-state part alone), 0.03 eV for F (3%; 8 molecules; 0.01 eV in the final-state part alone), 0.03 eV for O (2%; 8 molecules; 0.05 eV in the final-state part alone), 0.04 eV for Ge (1%; 5 molecules; 0.10 eV in the final-state part alone) and 0.18 eV for Si (7%; 6 molecules; 0.11 eV in the final-state part alone). In tests on a few insulators and semiconductors, a line moved by 0.03 eV on average and 0.16 at most with the holes twice as far apart, at the same coverage (21 holes, in PBEsol); by 0.03 eV on average and 0.10 at most with a thicker slab (9 holes, in PBEsol); by 0.01 eV on average and 0.08 at most with a finer k-mesh (15 holes, in PBEsol); by 0.03 eV on average and 0.13 at most with a cutoff of 600 eV and exact projectors (9 holes, in r²SCAN). Between our thin slabs of one compound, the distance of the substrate's own lines from each other varies by up to about 0.4 eV (0.7 in SrTiO₃). No shift of a surface species from a free molecule was checked against measurements, and such a one also has the error of the face's vacuum level. The lines are for this coverage, and include the field of the species in the other cells. In three PBEsol tests outside metals, a quarter of the coverage moved a line by 0.14 to 0.37 eV, or 14 to 27% of the species' change to the vacuum level. A line also depends on its structure: bonds 0.02 Å shorter moved one molecule's Hf 4f by 0.22 eV.", "substrate": {"about": "Its own lines are of a hole on one atom near the clean slab's middle, which is only 6 Å under its outermost atoms, moved by their initial-state shifts to the mean of that element's atoms there.", "binding_energy_eV": {"Si 2p3/2": {"r²SCAN": 103.64, "HSE06": 103.74, "PBEsol": 103.76}, "Ge 3d5/2": {"r²SCAN": 33.32, "HSE06": 33.42, "PBEsol": 33.37}}, "standard_deviation_of_those_atoms'_levels_in_r²SCAN_eV": {"Si": 0.15, "Ge": 0.1}, "electronic_permittivity_in_the_slab's_middle_in_r²SCAN": 12.3, "change_of_the_vacuum_level_from_the_clean_face's_in_r²SCAN_eV": 0.56}, "lines": [{"line": "B 1s", "atom": "B1", "which_is": "B in BF3, bonded to 3 F, and to O of the surface", "atoms_like_it_with_itself": 1, "bond_lengths_ang": {"F": [1.35, 1.37, 1.38], "surface O": [1.61]}, "height_over_the_clean_face's_outermost_heavy_atom_ang": 0.4, "binding_energy_eV": {"r²SCAN": 199.15, "HSE06": 199.07, "PBEsol": 198.96}, "shifts": [{"from": "free BF3's B bonded to 3 F", "eV": {"r²SCAN": -3.76, "HSE06": -3.79, "PBEsol": -3.78}, "initial-state_part_in_r²SCAN_eV": -1.09, "final-state_part_in_r²SCAN_eV": -2.67}], "in_r²SCAN": {"bader_charge_without_and_with_the_hole_e": [2.46, 2.33], "species'_gain_of_bader_electrons_with_the_hole": 0.41, "correction_for_the_hole's_images_already_included_eV": 2.71}}, {"line": "F 1s", "atom": "F2", "which_is": "F in BF3, bonded to B", "atoms_like_it_with_itself": 3, "bond_lengths_ang": {"B": [1.37]}, "height_over_the_clean_face's_outermost_heavy_atom_ang": -0.2, "binding_energy_eV": {"r²SCAN": 690.67, "HSE06": 690.64, "PBEsol": 690.58}, "shifts": [{"from": "free BF3's F bonded to B", "eV": {"r²SCAN": -4.13, "HSE06": -4.18, "PBEsol": -4.2}, "initial-state_part_in_r²SCAN_eV": -1.78, "final-state_part_in_r²SCAN_eV": -2.35}], "in_r²SCAN": {"bader_charge_without_and_with_the_hole_e": [-0.86, -0.03], "species'_gain_of_bader_electrons_with_the_hole": 0.11, "range_of_the_like_atoms'_initial-state_shifts_from_this_one_eV": [-0.18, 0.02], "correction_for_the_hole's_images_already_included_eV": 2.61}}, {"line": "O 1s", "atom": "O3", "which_is": "surface O bonded to H and Si, and to B of the species", "atoms_like_it_with_itself": 1, "bond_lengths_ang": {"H": [0.97], "Si": [1.76], "species B": [1.61]}, "height_over_the_clean_face's_outermost_heavy_atom_ang": 0.0, "binding_energy_eV": {"r²SCAN": 538.54, "HSE06": 538.53, "PBEsol": 538.43}, "in_r²SCAN": {"bader_charge_without_and_with_the_hole_e": [-1.49, -0.95], "correction_for_the_hole's_images_already_included_eV": 2.56}}], "agreement_of_the_functionals": {"shifts_whose_sign_they_agree_on": 2, "shifts_whose_sign_they_disagree_on": 0, "their_mean_span": "0.05 eV, or 1% of the shifts' mean size"}, "clean_face's_top_atoms'_binding_energies_in_r²SCAN_eV": ["O bonded to H and Si, 0.0 Å deep: 536.54"], "structure": {"about": "In Å, with z along the outward normal. The atoms with lines are numbered, and the rest of the species and the slab's nearest atoms follow.", "cell_ang": [[11.067, 0.0, 0.0], [0.0, 11.067, 0.0], [0.0, 0.0, 23.0]], "atoms": ["B1 0.00 0.00 0.00", "F2 -1.17 -0.44 -0.57", "O3 1.07 -1.13 -0.42", "F 0.02 0.00 1.35", "F 0.46 1.18 -0.56", "H 1.78 -1.21 0.23", "Si 1.45 -1.57 -2.08", "H 0.67 3.51 -0.19", "H -2.09 2.05 -0.44", "H -3.87 -0.83 -0.08", "H 3.71 1.46 -0.46", "O 0.66 4.46 -0.34", "Ge -2.44 2.33 -1.90", "Si -0.43 -2.51 -3.13", "Ge 3.19 -3.27 -1.95", "Si 2.36 0.27 -3.24", "H 3.53 -3.53 -0.47", "Ge -3.34 0.41 -3.12", "Ge -0.56 3.18 -3.22", "H -1.81 -3.97 -0.49"]}, "run_times": ["the ground state of a slab in VASP, in PBEsol and then r²SCAN, with its answer to a field (88 atoms): 798 s on 16 vCPUs (Intel Xeon).", "the ground state of a slab in VASP, in PBEsol and then r²SCAN and then HSE06 (88 atoms): 1,518 s on 16 vCPUs (AMD EPYC).", "a core hole of a slab in VASP, in PBEsol and then r²SCAN, 3 runs (88 atoms): 438 to 545 s each on 16 vCPUs (AMD EPYC, Intel Xeon).", "a core hole of a slab in VASP, in PBEsol and then r²SCAN and then HSE06, 3 runs (88 atoms): 700 to 1,158 s each on 16 vCPUs (AMD EPYC, Intel Xeon)."]}